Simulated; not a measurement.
{"formula": "YPt3P", "space_group": "I4mm", "property": "band gap", "method": {"name": "HSE06, without phonons or spin–orbit coupling, but for the values that name the coupling", "program": "dft", "known_error": "In our tests HSE06 closed several narrow gaps, of up to 0.3 eV, and an optical one of 0.75 eV. A zero can also be false where the real crystal has a lower symmetry."}, "values": {"band_gap_eV": 0.0, "band_gap_with_spin_orbit_eV": 0.0}, "structure": {"cell": {"a": 3.981, "c": 10.926}, "sites": [["Y", "2a", 0, 0, 0], ["Pt", "2a", 0, 0, 0.418], ["Pt", "4b", 0, 0.5, 0.2374], ["P", "2a", 0, 0, 0.6216]], "relaxed_in": "r²SCAN", "starting_structure": "a calculated one from the Alexandria database"}, "ground_state": {"method": "r²SCAN", "program": "dft", "energy_above_hull_meV_per_atom": 0, "band_gap_eV": 0.0, "band_gap_with_spin_orbit_eV": 0.0, "magnetic_order": "none"}, "notes_on_the_results": {"notes": ["When HSE06 is made self-consistent with spin–orbit coupling, there is still no gap."]}, "run_times": {"this_property": ["HSE06 single point with band energies (5 atoms, 243 k-points, bands at 6 k-points): 21 s on 16 vCPUs (AMD EPYC).", "r²SCAN+SOC single point with band energies (5 atoms, 288 k-points, with a search for the band edges over many further k-points): 9 s on 16 vCPUs (AMD EPYC).", "HSE06+SOC single point with band energies (5 atoms, 243 k-points, bands at 3 k-points): 2.9 min on 16 vCPUs (AMD EPYC).", "Together these used 54 vCPU-minutes."]}}